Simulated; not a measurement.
{"formula": "CaSnO2S", "space_group": "P4mm", "property": "lattice thermal conductivity", "of": {"temperature_K": 600}, "method": {"name": "the phonons' Boltzmann equation with three-phonon, four-phonon and isotope scattering, and wave-like tunnelling between branches, on forces from r²SCAN", "program": "The DFT code, phono3py 4.13 and FourPhonon 1.3, with our own scripts for the force constants", "known_error": "In our test of r²SCAN near 300 K on 44 crystals that are bonded in three dimensions, it lay typically 13% above single crystals' measured values and 50% above polycrystals', and one in ten was off by a factor of 2."}, "notes": ["The crystal is taken as perfectly ordered, and any mixing of its elements on one kind of site, as in a solid solution, would usually lower the conductivity, and greatly if their masses differ widely.", "The conductivity is a mean over directions, for the perfect lattice as it is at 0 K, whether or not that survives to this temperature.", "The force constants were fitted to the forces in 138 randomly displaced supercells, with Born charges found by perturbation theory with r²SCAN.", "The strongest bonds set the cubic forces' share, which says little of a loosely held atom.", "The carriers' medians are weighted by the heat that each mode carries, and that of the free path needn't be the product of the other two. These medians follow whichever modes still carry the heat, so more scattering can raise them.", "Branches are counted from the lowest at each wavevector.", "The phonons' mesh has 2,475 wavevectors, and a listed mode's share of the heat is that of all its equivalent wavevectors together. The modes nearest Γ also stand for the longer waves that the mesh misses, so their shares, and those of the lowest frequencies, depend on the mesh.", "Tunnelling between branches is in the conductivity, and is left out of the shares of the heat and of the medians.", "Wavevectors q are in the reciprocal axes of the conventional cell.", "The values leave out spin–orbit coupling.", "The remaining notes are on the crystal's structure and ground state.", "The gap in r²SCAN is typically 20 to 30% too narrow, by our tests."], "values": {"conductivity_W_per_m_K": 6.4, "conductivity_by_axis_W_per_m_K": {"a": 7.5, "b": 7.5, "c": 4.3}, "isotopically_pure_conductivity_W_per_m_K": 6.5, "conductivity_in_100_nm_grains_W_per_m_K": 4.7, "conductivity_by_axis_within_one_100_nm_grain_W_per_m_K": {"a": 5.8, "b": 5.8, "c": 2.6}, "frequency_below_which_heat_is_carried_in_100_nm_grains_cm-1": {"50%": 98, "90%": 346}, "percent_of_heat_by_the_lowest_three_branches_in_100_nm_grains": 72, "lattice_thermal_diffusivity_mm2_per_s": 2.8, "isochoric_heat_capacity_MJ_per_m3_K": 2.3, "heat_carriers": {"median_free_path_nm": 19, "median_speed_km_per_s": 3.1, "median_lifetime_ps": 5.6, "percent_of_heat_capacity_that_carries_half_the_heat": 1.9}, "frequency_below_which_heat_is_carried_cm-1": {"50%": 78, "90%": 296}, "percent_of_heat_by_frequency_cm-1": {"0 to 50": 31, "50 to 100": 32, "100 to 150": 18, "150 to 200": 5, "200 to 250": 2, "250 to 300": 3, "300 to 350": 2, "350 to 400": 1, "400 to 450": 1, "450 to 500": 1, "over 500": 4}, "percent_of_heat_by_branch": {"1": 30, "2": 28, "3": 22, "4": 4, "5": 2, "6": 1, "7 to 15": 13}, "modes_that_carry_the_most_heat": [{"branch": 1, "at": "q = (1/15, 0, 1/11)", "equivalent_wavevectors": 8, "frequency_cm-1": 27, "speed_km_per_s": 3.7, "lifetime_ps": 68, "percent_of_heat": 3.7}, {"branch": 3, "at": "q = (1/15, 0, 0)", "equivalent_wavevectors": 4, "frequency_cm-1": 37, "speed_km_per_s": 6.3, "lifetime_ps": 26, "percent_of_heat": 2.5}, {"branch": 3, "at": "q = (1/15, 0, 1/11)", "equivalent_wavevectors": 8, "frequency_cm-1": 43, "speed_km_per_s": 5.7, "lifetime_ps": 17, "percent_of_heat": 2.2}, {"branch": 1, "at": "q = (1/15, 0, 0)", "equivalent_wavevectors": 4, "frequency_cm-1": 16, "speed_km_per_s": 2.8, "lifetime_ps": 100, "percent_of_heat": 2.0}, {"branch": 2, "at": "q = (1/15, 0, 1/11)", "equivalent_wavevectors": 8, "frequency_cm-1": 28, "speed_km_per_s": 3.8, "lifetime_ps": 35, "percent_of_heat": 2.0}, {"branch": 2, "at": "q = (1/15, 0, 0)", "equivalent_wavevectors": 4, "frequency_cm-1": 25, "speed_km_per_s": 4.2, "lifetime_ps": 44, "percent_of_heat": 1.9}, {"branch": 3, "at": "q = (0, 0, 1/11)", "equivalent_wavevectors": 2, "frequency_cm-1": 31, "speed_km_per_s": 5.8, "lifetime_ps": 48, "percent_of_heat": 1.7}, {"branch": 2, "at": "q = (1/15, 1/15, 1/11)", "equivalent_wavevectors": 8, "frequency_cm-1": 32, "speed_km_per_s": 3.6, "lifetime_ps": 35, "percent_of_heat": 1.7}], "heat_capacity_weighted_anharmonic_linewidth_percent_of_frequency": 3.3, "cubic_forces_at_classical_thermal_displacements_percent_of_harmonic": 24, "four_phonon_percent_of_heat_carrying_phonons_scattering": 10, "tunnelling_percent_of_conductivity": 4}, "structure": {"cell": {"a": 3.842, "c": 5.791}, "sites": [["Ca", "1a", 0, 0, 0], ["Sn", "1b", 0.5, 0.5, 0.3708], ["O", "2c", 0.5, 0, 0.2438], ["S", "1b", 0.5, 0.5, 0.7784]], "relaxed_in": "r²SCAN", "starting_structure": "a calculated one from the Open Quantum Materials Database"}, "ground_state": {"method": "r²SCAN", "program": "dft", "energy_above_hull_meV_per_atom": 22, "magnetic_order": "none"}, "notes_on_the_results": {"notes": ["The conductivity would be 11% higher without four-phonon scattering, and 3% lower in the relaxation-time approximation.", "Our own correction for the longest sound waves, which phono3py's mesh samples poorly, gives 9% of the conductivity.", "The grains' walls are taken to scatter every phonon. The conductivity in grains includes 0.23 W/(m K) of tunnelling, which was calculated again with the walls' scattering added to the modes' widths. The values by axis within one grain include tunnelling.", "Tunnelling isn't calculated again for the mean values without four-phonon scattering and with one isotope of each element, but is held at 0.23 W/(m K).", "By the fitted force constants, the lowest optical mode at Γ is 131 cm⁻¹, moving the atoms mostly perpendicular to c, with 67% of its kinetic energy on S and 26% on Sn; and the lowest mode of the waves that double the cell, at Z, is 52 cm⁻¹, moving the atoms mostly perpendicular to c, with 60% of its kinetic energy on Sn, 19% on Ca and 15% on O. A mode can be low because its atoms are heavy, so these shares needn't show which atom is held most loosely.", "A separate calculation of its harmonic spectrum, by frozen waves, found no imaginary mode at its own wavevectors."]}, "run_times": {"this_property": ["Drawing of randomly displaced supercells: 1 s on 4 vCPUs (AMD EPYC).", "r²SCAN single point, 138 runs: from 10 s (20 atoms, 18 k-points) to 26 s (30 atoms, 18 k-points) on 4 vCPUs (AMD EPYC), summing to 36 min.", "r²SCAN single point, 4 runs (30 atoms): from 8 s (3×3×3 k-mesh) to 12 s (36 k-points) on 16 vCPUs (AMD EPYC), summing to 42 s.", "r²SCAN DFPT permittivity and Born charges with their ground state (5 atoms, 256 k-points, further k-points of its own for the field's response): 33 s on 4 vCPUs (AMD EPYC).", "phono3py and FourPhonon, phonon Boltzmann transport with three-phonon scattering and randomly sampled four-phonon processes, after a fit of force constants to given forces (5 atoms, 2,475 three-phonon q-points): 3.7 min on 16 vCPUs (Intel Xeon).", "Together these used 3.6 vCPU-hours."]}}